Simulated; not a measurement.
{"formula": "La11Rh4Ag9", "space_group": "Cmmm", "property": "relaxed structure and formation energy", "method": {"name": "r²SCAN", "program": "dft", "known_error": "On alloys and other crystals with few anions or none in our tests, it missed measured formation enthalpies by 0.05 eV per atom and volumes by 1.5% on average. Its competing phases and elements may have used any of our builds. Put on one zero, their energies agreed within 0.13 meV per atom in nine of ten, but about one magnetic run in fifty ended in another state."}, "notes": ["A learned potential took the relaxation's first steps, and DFT finished it. No distortion of lower symmetry was looked for, except any that an order of spins or orbitals brings, so the crystal may be unstable against one.", "The hull is built from a list of measured and predicted phases of these elements, in the same method. Most of those were relaxed by a learned potential and then loosely by DFT, which in a few left the potential's cell as it was.", "In our tests the cohesive energies of 22 transition metals missed by 0.4 eV per atom on average, and a compound carries its elements' errors in proportion.", "The states at the Fermi level are averaged over about 0.1 eV.", "A label such as La1 counts that element's sites, in the structure's order.", "The formation energy is relative to double hcp La, fcc Rh and fcc Ag.", "Our list of phases has no other structure of this formula, so none was compared."], "structure": {"cell": {"a": 14.647, "b": 21.985, "c": 3.82}, "sites": [["La", "2a", 0, 0, 0], ["La", "4g", 0.3062, 0, 0], ["La", "4i", 0, 0.1686, 0], ["La", "4i", 0, 0.3711, 0], ["La", "8p", 0.2451, 0.1674, 0], ["Rh", "8q", 0.153, 0.3995, 0.5], ["Ag", "2c", 0.5, 0, 0.5], ["Ag", "8q", 0.1034, 0.2648, 0.5], ["Ag", "8q", 0.1419, 0.0698, 0.5]], "relaxed_in": "r²SCAN", "before_relaxation": {"source": "a calculated one from the Alexandria database", "space_group": "Cmmm", "cell": {"a": 14.713, "b": 22.016, "c": 3.838}, "sites": [["La", "2a", 0, 0, 0], ["La", "4g", 0.3046, 0, 0], ["La", "4i", 0, 0.1657, 0], ["La", "4i", 0, 0.3695, 0], ["La", "8p", 0.247, 0.1683, 0], ["Rh", "8q", 0.1506, 0.4001, 0.5], ["Ag", "2c", 0.5, 0, 0.5], ["Ag", "8q", 0.1041, 0.262, 0.5], ["Ag", "8q", 0.1412, 0.0715, 0.5]]}}, "values": {"formation_energy_eV_per_atom": -0.446, "energy_above_hull_meV_per_atom": 28, "cohesive_energy_eV_per_atom": 4.23, "band_gap_eV": 0.0, "states_at_fermi_level_per_eV_per_atom": 0.89, "unenhanced_sommerfeld_coefficient_mJ_per_K2_per_mol_of_atoms": 2.11, "density_g_per_cm3": 7.86, "volume_Å3_per_atom": 25.63, "magnetic_order": "none", "dimensions_of_bonding": 3, "is_polar": false, "nearest_neighbours_Å": {"La–Rh": 2.84, "Ag–Ag": 3.03, "Rh–Ag": 3.05, "La–Ag": 3.21}, "neighbours": {"La1": "8 Ag at 3.21 Å and 4 La (2 at 3.71 and 2 at 3.82 Å) [cuboctahedron]", "La2": "4 Rh at 2.98 Å, 6 Ag (2 at 3.42 and 4 at 3.43 Å) and 6 La (2 at 3.79, 2 at 3.82 and 2 at 4.01 Å)", "La3": "8 Ag (4 at 3.23 and 4 at 3.56 Å) and 5 La (2 at 3.59, 1 at 3.71 and 2 at 3.82 Å)", "La4": "4 Rh at 3.01 Å, 6 Ag (4 at 3.38 and 2 at 3.42 Å) and 6 La (2 at 3.82, 2 at 3.83 and 2 at 4.01 Å)", "La5": "2 Rh at 2.84 Å (85° apart), 6 Ag (2 at 3.25, 2 at 3.29 and 2 at 3.54 Å) and 6 La at 3.59 to 3.83 Å", "Rh": "6 La (2 at 2.84, 2 at 2.98 and 2 at 3.01 Å) and 3 Ag (1 at 3.05, 1 at 3.08 and 1 at 3.15 Å)", "Ag1": "4 Rh at 3.15 Å and 8 La at 3.42 Å", "Ag2 and Ag3": "1 Ag at 3.03 to 3.07 Å, 1 Rh at 3.05 to 3.08 Å and 8 La at 3.21 to 3.56 Å"}, "shortest_distances_of_other_pairs_Å": {"Rh–Rh": 3.82}, "lowest_mixture_of_other_formulas": [{"formula": "La2RhAg", "space_group": "P2_1/m", "share_of_atoms": 0.667, "formation_energy_eV_per_atom": -0.565, "structure_is_by_analogy": true}, {"formula": "LaAg2", "space_group": "Imma", "share_of_atoms": 0.25, "formation_energy_eV_per_atom": -0.3, "structure_is_from": "the Materials Project"}, {"formula": "LaAg", "space_group": "Pnma", "share_of_atoms": 0.083, "formation_energy_eV_per_atom": -0.268, "structure_is_by_analogy": true}], "energy_above_that_mixture_meV_per_atom": 28}, "notes_on_the_results": {"notes": ["No lower state came from starting with parallel or opposed spins."]}, "run_times": {"relaxation_and_ground_state": ["The learned potential PET-MAD, first guess at the structure, which DFT may not use (24 atoms): 13 s on 4 vCPUs (AMD EPYC).", "r²SCAN single point, 2 runs (24 atoms): 70 s (56 k-points, light settings) and 93 s (24 k-points, spin-polarised) on 4 vCPUs (Intel Xeon).", "r²SCAN single point, 13 runs: from 19 s (24 atoms, 56 k-points, spin-polarised, light settings) to 2.4 min (48 atoms, 28 k-points, spin-polarised, light settings) on 16 vCPUs, summing to 12 min.", "r²SCAN relaxation (24 atoms, 64 k-points, 5 steps): 68 s on 16 vCPUs (Intel Xeon).", "r²SCAN single point with band energies (24 atoms, 90 k-points, bands at 94 k-points): 1.7 min on 16 vCPUs (Intel Xeon).", "Together these used 4.0 vCPU-hours."]}}